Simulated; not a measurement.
{"fragment": "N2H4", "formula": "H4N2", "covered_by": "dmbd*, 2 in the cell, or 1.2 a nm²", "abbreviations": {"dmbd": "2,3-dimethylbutadiene, C6H10"}, "face": "Ru(10-15)", "about": "Part of a network of reactions for the thermal atomic layer deposition of Ru on itself. The slab was cut from the crystal at rev-vdW-DF2's lattice (a = 2.711, c = 4.276 Å), and is 7.2 Å thick, with its lowest 50% of atoms held. It has narrow (0001) terraces, between steps of both close-packed sorts. In rev-vdW-DF2's tests of this slab with Cl, CO and an adatom, a finer k-mesh than the energies' moved an energy of adsorption by up to 0.01 eV (0.6%), a wider cell (where the site was the same) by 0.01 eV (0.6%), and more held layers by 0.13 eV (7.0%), where the percentages are of those energies' mean size.", "method": "Plane-wave PAW DFT in our DFT code. rev-vdW-DF2 made the structures and vibrations, from starts that learned potentials proposed, and r²SCAN+rVV10, optB88-vdW and RPBE are single points on those structures. optB88-vdW is close kin to rev-vdW-DF2, so their agreement shows little. RPBE has no dispersion, so it binds large fragments too weakly, to the slab and to each other. A star marks what is adsorbed. Energies are electronic, with no zero-point energy unless they say so. PET-MAD ran with D3 dispersion. The slab is Ru100, with its lowest 50 atoms held, in a cell of 1.69 nm² by 25 Å, with a dipole correction. Its k-mesh is 2×2 shifted for structures and 2×2 shifted for energies, which are extrapolated from a Gaussian smearing of 0.2 eV. Each energy had a search for lower electronic states. rev-vdW-DF2's also tested for a magnet, and the other methods have spin only where it found one. In a bond or a structure the slab's atoms are marked (s) and the layer's (l), and z is from the slab's highest atom under the layer alone. Atoms count as bonded within 1.22 times the sum of their covalent radii plus 0.1 Å, and hollows of different stacking aren't told apart. Wavenumbers are with the slab held still, so by the reduced mass the stretch of a bond to one of its atoms is too low, by up to about half where that atom is much the lighter. The layer is held still too, so the stretch of a heavy atom's bond to one of its light atoms can be several times too low. The layer's copies are spectators, and whatever the equation names is added to them. Every structure has that same count, which stay whole on the slab but are arranged anew, and its energy is taken against the layer alone, as its own search arranged it, which needn't be the lowest way. What is added can squeeze the spectators into the rest of a small cell, which can cost more than on a wide face at this coverage. Only a metal atom that is added, bare or in a complex, may bond to spectators, and not if one of its ligands is their like. Any other bond to one counts as another species, and so as another step. Whether such a layer would form, or last at a process's temperature, isn't tested here.", "the_layer_alone_in_rev-vdW-DF2": {"copies_by_their_bonds": {"C to 1 Ru (×3); C to 2 Ru": 1, "C to 1 Ru (×2); C to 2 Ru (×2)": 1}}, "known_errors": ["Against 9 binding energies of H, O and small molecules on Ru, Rh and Ir, derived from measurements, the mean absolute error was 0.33 eV (29% of the mean size) in rev-vdW-DF2, 0.49 (43%) in r²SCAN+rVV10, 0.33 (29%) in optB88-vdW and 0.29 (25%) in RPBE. In rev-vdW-DF2, all of them were too strong. RPBE's error is mostly that of NH₃ and two alkanes, which it binds too weakly or not at all. In rev-vdW-DF2, 7 differences between them of over 0.2 eV (0.61 on average) were 25% off, and 100% had the right sign. So rev-vdW-DF2 missed our pass mark (0.2 eV and 25%, with differences under 50% off and 85% right in sign). Trends between faces are barely tested. No measured case had a halogen, a precursor or a large ligand, or was on Mo or a compound.", "That check is of clean faces. Among spectators only two values were checked, water's binding among O on Ru and CO's barrier to burning among O on Rh (with 0.44 of a layer, against the measured 0.5), and the mean absolute error was 0.18 eV (20% of the mean size) in rev-vdW-DF2, 0.33 (37%) in r²SCAN+rVV10, 0.18 (21%) in optB88-vdW and 0.27 (30%) in RPBE. These are too few for a pass.", "A lower arrangement may exist. A fragment that is no step's reactant has seldom had such a start.", "Of 161 random states and tops on covered faces, a search twice as long from another seed found one lower by over 0.1 eV for 29 (18%), by 1.12 eV at most, and only a higher one for 25. It found one for 1 of the 2 that had none.", "In 14 random cases with no spin in the narrower cells, VASP's r²SCAN+rVV10 gave the saddles' heights over their two ends within 0.008 eV of this program's on average (1.0% of their mean size), and 0.04 eV at worst."], "search": "The learned potential PET-MAD relaxed 66 starts, and then 32 changes to the lowest. Another learned potential relaxed the lowest again. DFT relaxed 4 of the proposed structures.", "reaction": "N2H4(g) → N2H4*", "its_energy_eV": {"covered": {"rev-vdW-DF2": -1.87, "r²SCAN+rVV10": -2.06, "optB88-vdW": -1.84, "RPBE": -0.98, "range": "1.08 eV, 64% of their mean size (0.22 eV without RPBE)", "signs": "agree"}, "clean": {"rev-vdW-DF2": -2.04, "r²SCAN+rVV10": -2.25, "optB88-vdW": -2.0, "RPBE": -1.19}}, "rise_from_the_clean_face_eV": {"rev-vdW-DF2": 0.17, "r²SCAN+rVV10": 0.18, "optB88-vdW": 0.16, "RPBE": 0.21, "range": "0.05 eV, 28% of their mean size (0.02 eV without RPBE)", "signs": "agree"}, "in_rev-vdW-DF2": {"bonded": "N to 1 Ru (×2)", "bonded_on_the_clean_face": "N to 1 Ru (×2)", "bonds_to_the_slab_Å": {"N1–Ru(s)": [2.21], "N4–Ru(s)": [2.19]}, "own_bonds_Å": {"N1–H2": 1.05, "N1–H3": 1.03, "N1–N4": 1.46, "N4–H5": 1.03, "N4–H6": 1.02}, "bader_charge_e": 0.15, "bader_charges_e": {"N1": -0.7, "H2": 0.4, "H3": 0.37, "N4": -0.69, "H5": 0.39, "H6": 0.39}, "work_function_eV": {"the_layer_alone": 4.11, "with_it": 3.59}, "wavenumbers_cm-1": "74 150 157 311 372 493 524 884 1035 1080 1156 1333 1524 1542 3011 3266 3308 3403", "to_the_nearest_spectators_Å": ["N4–H(l) 2.84", "H2–H(l) 3.39"], "structure_Å": "N1 0.00 0.00 1.51; H2 -0.78 -0.49 1.02; H3 0.17 -0.46 2.41; N4 -0.43 1.39 1.68; H5 -1.44 1.43 1.86; H6 0.09 1.79 2.47; Ru(s) 1.45 0.01 -0.16; Ru(s) 0.18 2.36 -0.18; H(l) -1.50 3.91 2.43; H(l) -1.36 -3.63 2.16"}, "notes": ["Some of the clean face's values are from a cell of another width."], "run_times": ["a search for a fragment's layers with the learned potential PET-MAD (180 atoms): 2,942 s on 16 vCPUs (AMD EPYC).", "anneals by molecular dynamics, and relaxations with a learned potential, and not DFT (132 atoms): 115 s on one shared H100.", "relaxations with a learned potential, and not DFT, 2 runs (132 to 138 atoms): 2 s each on one shared H100.", "rev-vdW-DF2 relaxation of a slab in our DFT code, 8 runs (132 to 138 atoms): 190 to 955 s each on 16 vCPUs (AMD EPYC, Intel Xeon).", "rev-vdW-DF2 single point on a slab in our DFT code, with a search for lower electronic states, 3 runs (132 to 138 atoms): 56 to 780 s each on 16 vCPUs (AMD EPYC).", "a search for a fragment's poses with the learned potential PET-MAD (106 atoms): 258 s on 16 vCPUs (AMD EPYC).", "a search for a fragment's poses among spectators with the learned potential PET-MAD (138 atoms): 634 s on 16 vCPUs (Intel Xeon).", "r²SCAN+rVV10 single point on a slab in our DFT code, with a search for lower electronic states, 2 runs (132 to 138 atoms): 345 to 386 s each on 16 vCPUs (AMD EPYC, Intel Xeon).", "optB88-vdW single point on a slab in our DFT code, with a search for lower electronic states, 2 runs (132 to 138 atoms): 95 to 97 s each on 16 vCPUs (AMD EPYC).", "RPBE single point on a slab in our DFT code, with a search for lower electronic states, 2 runs (132 to 138 atoms): 42 to 61 s each on 16 vCPUs (AMD EPYC).", "rev-vdW-DF2 force constants of an adsorbate by finite differences in our DFT code (138 atoms): 3,300 s on 16 vCPUs (Intel Xeon)."]}